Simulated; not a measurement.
{"formula": "Y2Ru2Al", "space_group": "Cmce", "property": "Mössbauer parameters", "of": {"nucleus": "99Ru"}, "method": {"name": "r²SCAN", "program": "dft", "known_error": "In our tests its isomer shifts missed 11 measured ones by 0.06 mm/s on average, of a range of 1.9."}, "notes": ["The parameters are for atoms at rest. Velocities are for the γ ray of 89.4 keV. The coupling is eQVzz, for the excited level's tabulated quadrupole moment Q of +231 mb (Stone, IAEA, INDC(NDS)-0833, 2021).", "The isomer shift is against Ru metal, from the density at the nucleus by a straight line that is fitted to the measured shifts of 11 sites. Four of those are complex ions, which we calculated in salts of our own choice. We haven't compared this nucleus's calculated couplings with measured ones."], "structure": {"cell": {"a": 5.968, "b": 9.579, "c": 6.998}, "sites": [["Y", "8f", 0, 0.1608, 0.4081], ["Ru", "8e", 0.25, 0.4024, 0.25], ["Al", "4a", 0, 0, 0]], "relaxed_in": "r²SCAN", "starting_structure": "a guess, made by putting other elements into another crystal's structure, and relaxing or resizing it with learned potentials"}, "values": {"sites": {"Ru": {"isomer_shift_mm_per_s": -0.05, "quadrupole_coupling_mm_per_s": -1.3, "Vzz_1e21_V_per_m2": -16.8, "asymmetry": 0.17, "Vzz_axis": "at 42° to its shortest bond (to Al)"}}}, "ground_state": {"method": "r²SCAN", "program": "dft", "energy_above_hull_meV_per_atom": 18, "magnetic_order": "none"}, "notes_on_the_results": {"notes": ["By Löwdin's projections, Ru's d orbitals hold 7.68 electrons, and dxy + dx²−y² − (dxz + dyz)/2 − dz² is +0.11, with z along the axis of Vzz. These counts move charge from anions to cations, so they compare only between sites with like neighbours, and to about 0.03 electron. A positive imbalance makes Vzz more positive, but uneven p orbitals, which aren't counted, often outweigh it.", "The remaining notes are on the crystal's structure and ground state.", "The crystal lies 18 meV per atom above another structure of this formula, one from OQMD in space group Immm."]}, "run_times": {"this_property": ["r²SCAN single point with electric field gradients, 2 runs (10 atoms): 22 s (1,920 k-points) and 24 s (1,089 k-points) on 16 vCPUs (Intel Xeon).", "r²SCAN single point (10 atoms, 480 k-points): 46 s on 4 vCPUs (Intel Xeon).", "Together these used 15 vCPU-minutes."]}}